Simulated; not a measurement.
{"formula": "Cs2NaInH6", "space_group": "Fm-3m", "property": "relaxed structure and formation energy", "method": {"name": "r²SCAN", "program": "dft", "known_error": "On compounds other than oxides and halides in our tests, it missed measured formation enthalpies by 0.06 eV per atom and volumes by 1.6% on average. Its competing phases and elements may have used any of our builds. Put on one zero, their energies agreed within 0.13 meV per atom in nine of ten, but about one magnetic run in fifty ended in another state."}, "notes": ["A learned potential took the relaxation's first steps, and DFT finished it. No distortion of lower symmetry was looked for, except any that an order of spins or orbitals brings, so the crystal may be unstable against one.", "The hull is built from a list of measured and predicted phases of these elements, in the same method. Most of those were relaxed by a learned potential and then loosely by DFT, which in a few left the potential's cell as it was.", "The formation energy leaves out zero-point energy, which matters with so much hydrogen.", "The formation energy is relative to bcc Cs, bcc Na, tetragonal In and H₂ molecules.", "Our list of phases has no other structure of this formula, so none was compared.", "The relaxed crystal is itself among the listed phases, one from the Materials Project.", "The gap in r²SCAN is typically 20 to 30% too narrow, by our tests."], "structure": {"cell": {"a": 8.855}, "sites": [["Cs", "8c", 0.25, 0.25, 0.25], ["Na", "4a", 0, 0, 0], ["In", "4b", 0.5, 0.5, 0.5], ["H", "24e", 0.277, 0, 0]], "relaxed_in": "r²SCAN", "before_relaxation": {"source": "a calculated one from the Materials Project", "space_group": "Fm-3m", "cell": {"a": 8.855}, "sites": [["Cs", "8c", 0.25, 0.25, 0.25], ["Na", "4a", 0, 0, 0], ["In", "4b", 0.5, 0.5, 0.5], ["H", "24e", 0.277, 0, 0]]}}, "values": {"formation_energy_eV_per_atom": -0.212, "energy_above_hull_meV_per_atom": 3, "cohesive_energy_eV_per_atom": 2.1, "band_gap_eV": 1.77, "gap_is_direct": false, "least_direct_gap_eV": 2.17, "density_g_per_cm3": 3.92, "volume_Å3_per_atom": 17.36, "magnetic_order": "none", "dimensions_of_bonding": 3, "is_polar": false, "nearest_neighbours_Å": {"In–H": 1.97, "Na–H": 2.45, "Cs–H": 3.14}, "neighbours": {"Cs": "12 H at 3.14 Å [CsH₁₂ cuboctahedron]", "Na": "6 H at 2.45 Å [NaH₆ octahedron]", "In": "6 H at 1.97 Å [InH₆ octahedron]", "H": "1 In at 1.97 Å, 1 Na at 2.45 Å and 4 Cs at 3.14 Å"}, "shortest_distances_of_other_pairs_Å": {"Cs–Na": 3.83, "Cs–In": 3.83}, "lowest_mixture_of_other_formulas": [{"formula": "CsInH2", "space_group": "Cmcm", "share_of_atoms": 0.4, "formation_energy_eV_per_atom": -0.263, "structure_is_by_analogy": true}, {"formula": "CsH", "space_group": "Fm-3m", "share_of_atoms": 0.2, "formation_energy_eV_per_atom": -0.26, "structure_is_from": "the Materials Project"}, {"formula": "NaH", "space_group": "Fm-3m", "share_of_atoms": 0.2, "formation_energy_eV_per_atom": -0.288, "structure_is_from": "the Materials Project"}, {"formula": "H2", "share_of_atoms": 0.2}], "energy_above_that_mixture_meV_per_atom": 3}, "notes_on_the_results": {"notes": ["Through its 6 H, Na shares corners with 6 In. Through its 6 H, In shares corners with 6 Na. That count leaves out Cs.", "No moments survive from a start with parallel spins.", "The band gap is indirect, from X to Γ. The least direct gap lies at Γ."]}, "run_times": {"relaxation_and_ground_state": ["The learned potential PET-MAD, first guess at the structure, which DFT may not use (10 atoms): 11 s on 4 vCPUs (Intel Xeon).", "r²SCAN single point, 2 runs (10 atoms): 8 s (4×4×4 k-mesh, spin-polarised) and 9 s (6×6×6 k-mesh) on 4 vCPUs (Intel Xeon).", "r²SCAN relaxation (10 atoms, 4×4×4 k-mesh, 5 steps): 11 s on 4 vCPUs (Intel Xeon).", "r²SCAN single point with band energies, 2 runs (10 atoms, 4×4×4 k-mesh): 6 s (bands at 11 k-points) and 7 s (bands at 32 k-points) on 4 vCPUs (Intel Xeon).", "Together these used 3.5 vCPU-minutes."]}}